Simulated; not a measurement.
{"formula": "ScTaMn4", "space_group": "R3m", "property": "electric field gradients and quadrupole couplings", "method": {"name": "r²SCAN", "program": "dft", "known_error": "In our tests on 74 crystals, none a known magnet or with a U, 83 quadrupole couplings lay typically 10% from the measured ones, but small ones can be far off, and in four salts with nearly degenerate d orbitals Fe's Mössbauer splittings were mostly 1.6 to 3 times too large."}, "notes": ["The gradients are for atoms at rest. Vzz is the tensor's principal value of largest size. A coupling is the size of eQVzz/h, for the isotope's tabulated quadrupole moment Q (Stone, IAEA, INDC(NDS)-0833, 2021). A site's number counts its element's sites in the structure's order.", "Spin–orbit coupling is left out, which can move the gradients at and beside Ta. In our tests it moved some heavy elements' by next to nothing, and Bi's in Bi₂Se₃ by over half.", "The gradients are those of the magnetic state, whose order, uneven filling of the orbitals or slight distortion can give a site a gradient or an asymmetry that the structure's symmetry forbids. Where it makes a site's atoms differ, the largest is given. An NQR line leaves out the hyperfine field of that order, which would split it.", "The remaining notes are on the crystal's structure and ground state.", "The magnetic orders were compared without spin–orbit coupling, which is strong on Ta, and can change which is lowest.", "r²SCAN can give a metal moments that are too large, or that the real one lacks, and can choose the wrong order."], "caution": "Some of these results are doubtful; see the notes after them.", "values": {"sites": {"Sc": {"Vzz_1e21_V_per_m2": -1.13, "asymmetry": 0.0, "Vzz_axis": "along c (towards a neighbouring Ta)", "isotope": "45Sc", "quadrupole_coupling_size_MHz": 6.0, "highest_NQR_line_MHz": 1.28}, "Ta": {"Vzz_1e21_V_per_m2": -7.78, "asymmetry": 0.0, "isotope": "181Ta", "quadrupole_coupling_size_MHz": 596, "highest_NQR_line_MHz": 128}, "Mn1": {"Vzz_1e21_V_per_m2": -1.63, "asymmetry": 0.0, "isotope": "55Mn", "quadrupole_coupling_size_MHz": 13.0, "highest_NQR_line_MHz": 3.91}, "Mn2": {"Vzz_1e21_V_per_m2": -3.14, "asymmetry": 0.31, "isotope": "55Mn", "quadrupole_coupling_size_MHz": 25.0, "highest_NQR_line_MHz": 7.37}}}, "structure": {"cell": {"a": 5.105, "c": 11.855}, "sites": [["Sc", "3a", 0, 0, 0], ["Ta", "3a", 0, 0, 0.2503], ["Mn", "3a", 0, 0, 0.6268], ["Mn", "9b", 0.1664, 0.8336, 0.4607]], "relaxed_in": "r²SCAN", "starting_structure": "a calculated one from the Alexandria database"}, "ground_state": {"method": "r²SCAN", "program": "dft", "energy_above_hull_meV_per_atom": 83, "magnetic_order": "ferrimagnetic"}, "notes_on_the_results": {"notes": ["At Ta, Mn1 and Mn2, a coarser mesh of k-points may change the gradient by up to a quarter, or by 0.04 × 10²¹ V/m² where it is small.", "The remaining notes are on the crystal's structure and ground state.", "The crystal's relaxation began in space group F-43m with 6 atoms in the primitive cell, and didn't keep that symmetry."]}, "run_times": {"this_property": ["r²SCAN single point with electric field gradients, 2 runs (6 atoms, spin-polarised): 42 s (13×13×13 k-mesh) and 92 s (17×17×17 k-mesh) on 16 vCPUs (AMD EPYC)."]}}